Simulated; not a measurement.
{"material": "amorphous SiO₂/largely crystalline HfO₂ with an oxide layer of 75% Po and 25% Ga", "family": "dipole layers between amorphous silica and largely crystalline hafnia", "design": {"dopant": "Po", "codopant": "Ga", "share": 25}, "added_cations_1e14_per_cm2": {"Ga": 1.81, "Po": 5.44}, "method": "Learned potentials made this structure. NEP89 quenched the two films, and PET-MAD relaxed them, and then, with every mass set to 25 u, melted the middle of the stack at 5000 K, held it at 3200 K for 4.5 ps, cooled it to 1400 K in 9 ps and then to 100 K, and relaxed it. r²SCAN at 500 eV (PAW, Γ point, dipole correction) then relaxed it for up to 12 steps, towards 0.12 eV/Å. Atoms tagged 0 stayed where the potentials put them, and those tagged 2 moved as one body. The undoped stacks' and crystalline oxides' values were calculated beforehand in the DFT code, with the same PAW files. A threshold shift is the vacuum step of a blank, which is the same stack with a layer of HfO₂, less this stack's.", "check_against_measurements": "This method missed its check: for six elements, differences between mean shifts were 0.32 V off, where 0.25 was allowed and predicting no change gives 0.44. That supports a large change's direction, and not its size. The other quantities are unchecked. No measured shift was compared for Ga. No measured shift was compared for Po.", "limits": "There is no silicon channel, gate metal or fixed charge, and the layer was put at the interface by hand. The potentials have no explicit long-range electrostatics. PET-MAD's energies favour large dipoles more than r²SCAN's do, so it probably exaggerates differences between layers. The slab's free faces can set its gap. The melt's height is fixed by an assumed volume for each oxide, which the added thickness mostly repeats.", "note": "This is one small glass. Its step scatters from glass to glass by 0.6 to 1.2 V, depending on the layer, so only the mean of many is a prediction. A state's shares are as the DFT code divides it among the atoms, and another division would give other shares.", "zero_of_the_shifts": "The blank only adds HfO₂ to HfO₂, which should shift nothing, yet its vacuum step lies 0.26 ± 0.05 V from that of the stack with no layer, for an unknown cause. So the zero of these shifts is unsure by about that much, and those from the blank were mostly more negative than the measured ones.", "threshold_shift_of_all_cells_V": {"mean": -0.705, "standard_error": 0.066, "cells": 123, "mean_from_the_stack_with_no_layer": -0.446}, "r2SCAN": {"vacuum_step_hafnia_less_silica_eV": 0.225, "slab_gap_eV": 2.28, "highest_filled_state_shares": {"Si": 0.0, "O": 0.95, "Hf": 0.05, "Po": 0.0, "Ga": 0.0}, "lowest_empty_state_shares": {"Si": 0.02, "O": 0.47, "Hf": 0.0, "Po": 0.5, "Ga": 0.0}, "threshold_shift_V": -1.472, "largest_force_left_eV_per_angstrom": 0.082, "dopants": {"Ga": {"effective_coordination_number": 4.34, "oxygen_bond_angstrom": 1.897, "share_of_its_oxygens_on_Si": 0.25, "share_of_its_oxygens_on_Hf": 0.5}, "Po": {"effective_coordination_number": 3.54, "oxygen_bond_angstrom": 2.077, "share_of_its_oxygens_on_Si": 0.55, "share_of_its_oxygens_on_Hf": 0.2}}, "Si_O_Si_bridges": 40, "oxygens_on_one_Si": 16, "O_O_bonds": 0}, "structure_from_the_learned_potentials": {"cell_angstrom": [10.5, 10.5, 29.0], "elements": "Si O O O O O O Si O Si O O Si O Si Si O O O O O O O Si O Si Si Si O Si O O Si O Si O O O Si Si O O O O O O Si Si O O O O O O Si Si O O O O O Si Si O O O O Si O Si O Si Hf O O Hf O O Hf Hf Hf O O Hf O O Hf O O O O O O Hf Hf O O Hf O O O O O O O O Hf O O Hf O O Hf Hf O O Hf O O O O O O Hf O Hf O O O Hf O O O Hf Hf Hf Hf O O O O O Hf Hf Po Po O O O O O O O O O O Po O O O O Ga Po Ga O Po Po", "tags": "11101010101011101001100101010110001111101001011000011100110100110100000121111222111222112121221211121112111222122122121122212111121221212121222211111111111111111111111", "positions_angstrom": [[9.302, 4.609, 11.658], [4.537, 1.17, 11.736], [4.751, 3.696, 10.887], [4.388, 4.452, 5.943], [1.487, 2.081, 12.485], [7.135, 4.186, 5.876], [1.991, 5.644, 18.316], [8.097, 5.47, 6.252], [7.883, 4.832, 12.43], [2.338, 1.19, 5.688], [6.101, 1.562, 9.677], [5.652, 2.505, 7.32], [5.697, 6.291, 8.849], [7.092, 6.615, 9.624], [1.518, 5.861, 12.412], [0.326, 8.301, 8.312], [8.897, 1.82, 14.619], [5.387, 7.601, 7.921], [7.51, 8.94, 6.854], [6.178, 2.5, 15.658], [5.98, 8.62, 11.912], [2.685, 3.723, 7.655], [7.8, 0.941, 7.445], [4.082, 5.17, 11.03], [9.202, 10.196, 5.299], [7.163, 5.022, 13.879], [0.176, 9.542, 5.63], [4.565, 7.86, 12.17], [9.549, 5.746, 5.551], [4.712, 2.113, 10.431], [2.492, 5.065, 11.36], [5.148, 8.707, 5.659], [6.307, 1.23, 8.092], [0.181, 9.492, 7.244], [1.876, 8.609, 11.039], [8.376, 7.411, 16.259], [8.453, 0.018, 11.819], [4.35, 6.036, 9.693], [8.626, 6.317, 9.134], [5.132, 10.328, 5.915], [1.212, 7.355, 11.842], [1.743, 5.409, 5.715], [5.978, 4.854, 8.157], [4.732, 6.212, 12.138], [0.517, 6.892, 7.522], [3.509, 1.913, 9.363], [5.201, 9.557, 16.472], [0.481, 6.482, 5.948], [0.49, 7.967, 5.162], [2.345, 2.781, 5.23], [3.814, 0.568, 5.37], [7.773, 9.04, 14.23], [1.377, 8.65, 9.476], [0.076, 5.098, 12.588], [2.765, 4.144, 6.085], [6.256, 7.944, 6.59], [9.362, 5.462, 10.3], [3.947, 8.134, 13.657], [8.501, 5.274, 7.827], [4.447, 5.75, 18.211], [6.557, 0.323, 5.252], [7.849, 10.387, 6.183], [4.914, 3.291, 15.12], [3.491, 8.403, 11.076], [1.267, 0.123, 5.058], [0.978, 2.439, 9.399], [5.297, 0.058, 7.541], [2.272, 2.344, 8.401], [1.971, 1.234, 7.271], [5.749, 4.013, 6.766], [7.004, 6.656, 5.972], [7.248, 7.806, 15.189], [10.054, 2.186, 23.507], [7.182, 5.702, 18.351], [9.976, 3.716, 19.851], [0.607, 5.645, 19.782], [10.116, 0.415, 19.511], [3.656, 3.935, 23.934], [2.214, 7.433, 22.412], [4.805, 5.683, 23.5], [8.424, 4.071, 18.618], [6.422, 0.033, 16.283], [4.682, 9.332, 18.018], [10.052, 5.685, 23.515], [6.054, 5.684, 21.915], [6.096, 0.433, 23.881], [3.367, 3.936, 18.438], [10.289, 8.21, 17.918], [8.904, 7.436, 23.942], [1.978, 2.182, 18.29], [8.908, 0.442, 23.942], [4.699, 0.412, 20.042], [8.905, 3.934, 23.937], [4.803, 9.18, 23.505], [6.046, 9.261, 19.806], [0.804, 9.178, 21.93], [1.466, 0.514, 15.061], [8.455, 7.399, 18.662], [4.511, 2.144, 18.206], [0.847, 3.937, 23.88], [9.684, 5.667, 18.335], [4.728, 3.936, 19.936], [2.052, 0.402, 20.271], [3.332, 9.182, 22.118], [1.945, 7.482, 20.133], [9.46, 3.017, 11.412], [5.776, 5.747, 19.807], [8.583, 2.186, 22.118], [0.848, 0.435, 23.88], [7.469, 7.435, 22.408], [3.825, 10.123, 15.773], [3.656, 7.433, 23.932], [10.055, 9.184, 23.517], [5.945, 2.123, 19.792], [8.582, 9.187, 22.131], [3.328, 5.684, 22.116], [7.747, 1.513, 16.439], [0.811, 2.184, 21.924], [8.215, 4.536, 15.004], [7.149, 0.474, 20.352], [0.802, 5.688, 21.928], [3.335, 2.182, 22.123], [6.097, 3.94, 23.88], [0.662, 2.06, 19.828], [3.657, 0.431, 23.936], [3.226, 7.337, 18.521], [9.312, 3.092, 16.969], [3.816, 2.469, 14.205], [2.013, 3.958, 20.239], [7.47, 0.436, 22.414], [4.686, 7.559, 19.915], [8.581, 5.686, 22.127], [6.096, 7.43, 23.876], [0.512, 9.134, 19.63], [7.467, 3.936, 22.408], [3.303, 0.558, 18.656], [4.803, 2.183, 23.512], [2.093, 9.392, 18.036], [6.057, 2.19, 21.93], [7.224, 3.935, 20.295], [0.846, 7.436, 23.89], [6.057, 9.179, 21.923], [2.218, 3.933, 22.407], [2.219, 0.432, 22.409], [9.981, 10.407, 14.607], [10.102, 3.812, 15.231], [9.243, 0.016, 16.422], [9.863, 7.493, 20.203], [7.322, 2.307, 18.267], [7.366, 9.012, 18.39], [2.222, 5.842, 13.875], [0.232, 5.634, 15.804], [5.758, 8.108, 15.855], [1.498, 10.038, 11.717], [0.631, 8.572, 15.271], [3.975, 4.134, 16.167], [0.18, 1.411, 11.026], [9.378, 7.782, 8.993], [6.883, 6.598, 14.164], [5.675, 4.362, 14.05], [2.93, 7.522, 16.362], [2.131, 9.347, 16.095], [6.8, 10.303, 12.801], [10.269, 7.3, 16.309], [7.176, 7.384, 20.335], [3.89, 6.414, 14.938], [2.972, 0.848, 13.34]]}, "structure_after_r2SCAN": {"cell_angstrom": [10.5, 10.5, 29.0], "elements": "Si O O O O O O Si O Si O O Si O Si Si O O O O O O O Si O Si Si Si O Si O O Si O Si O O O Si Si O O O O O O Si Si O O O O O O Si Si O O O O O Si Si O O O O Si O Si O Si Hf O O Hf O O Hf Hf Hf O O Hf O O Hf O O O O O O Hf Hf O O Hf O O O O O O O O Hf O O Hf O O Hf Hf O O Hf O O O O O O Hf O Hf O O O Hf O O O Hf Hf Hf Hf O O O O O Hf Hf Po Po O O O O O O O O O O Po O O O O Ga Po Ga O Po Po", "tags": "11101010101011101001100101010110001111101001011000011100110100110100000121111222111222112121221211121112111222122122121122212111121221212121222211111111111111111111111", "positions_angstrom": [[9.399, 4.67, 11.577], [4.565, 1.188, 11.727], [4.791, 3.715, 10.864], [4.388, 4.452, 5.943], [1.519, 2.101, 12.484], [7.135, 4.186, 5.876], [2.068, 5.763, 18.191], [8.097, 5.47, 6.252], [7.958, 4.967, 12.262], [2.338, 1.19, 5.688], [6.115, 1.567, 9.672], [5.652, 2.505, 7.32], [5.709, 6.292, 8.839], [7.108, 6.605, 9.613], [1.6, 5.925, 12.37], [0.326, 8.301, 8.312], [8.901, 1.825, 14.448], [5.387, 7.601, 7.921], [7.51, 8.94, 6.854], [6.234, 2.689, 15.582], [6.083, 8.691, 11.742], [2.685, 3.723, 7.655], [7.8, 0.941, 7.445], [4.126, 5.194, 10.994], [9.202, 10.196, 5.299], [7.232, 5.097, 13.706], [0.176, 9.542, 5.63], [4.654, 7.947, 12.041], [9.549, 5.746, 5.551], [4.726, 2.126, 10.425], [2.544, 5.08, 11.331], [5.148, 8.707, 5.659], [6.307, 1.23, 8.092], [0.181, 9.492, 7.244], [1.966, 8.663, 10.97], [8.498, 7.478, 16.108], [8.567, 0.012, 11.679], [4.338, 6.028, 9.63], [8.644, 6.335, 9.111], [5.132, 10.328, 5.915], [1.313, 7.405, 11.772], [1.743, 5.409, 5.715], [5.978, 4.854, 8.157], [4.801, 6.286, 12.036], [0.517, 6.892, 7.522], [3.517, 1.927, 9.361], [5.307, 9.67, 16.291], [0.481, 6.482, 5.948], [0.49, 7.967, 5.162], [2.345, 2.781, 5.23], [3.814, 0.568, 5.37], [7.885, 9.067, 14.066], [1.399, 8.677, 9.431], [0.146, 5.177, 12.528], [2.765, 4.144, 6.085], [6.256, 7.944, 6.59], [9.48, 5.489, 10.202], [4.072, 8.275, 13.507], [8.501, 5.274, 7.827], [4.533, 5.812, 18.116], [6.557, 0.323, 5.252], [7.849, 10.387, 6.183], [4.998, 3.432, 14.936], [3.578, 8.45, 10.925], [1.267, 0.123, 5.058], [0.983, 2.426, 9.388], [5.297, 0.058, 7.541], [2.272, 2.344, 8.401], [1.971, 1.234, 7.271], [5.749, 4.013, 6.766], [7.004, 6.656, 5.972], [7.351, 7.862, 15.068], [10.194, 2.298, 23.37], [7.282, 5.814, 18.196], [10.102, 3.838, 19.662], [0.686, 5.783, 19.655], [10.217, 0.509, 19.4], [3.796, 4.047, 23.796], [2.353, 7.546, 22.274], [4.944, 5.795, 23.362], [8.531, 4.193, 18.461], [6.488, 0.164, 15.94], [4.817, 9.526, 17.839], [10.192, 5.797, 23.378], [6.194, 5.796, 21.777], [6.236, 0.545, 23.744], [3.425, 4.046, 18.466], [10.404, 8.342, 17.786], [9.044, 7.548, 23.805], [2.062, 2.294, 18.166], [9.047, 0.554, 23.804], [4.814, 0.533, 19.903], [9.045, 4.046, 23.8], [4.942, 9.293, 23.368], [6.176, 9.394, 19.664], [0.943, 9.291, 21.793], [1.533, 0.592, 15.008], [8.547, 7.523, 18.52], [4.598, 2.305, 18.098], [0.987, 4.049, 23.742], [9.792, 5.804, 18.144], [4.846, 4.05, 19.889], [2.164, 0.512, 20.126], [3.471, 9.294, 21.98], [2.067, 7.594, 20.003], [9.54, 3.072, 11.407], [5.902, 5.858, 19.683], [8.723, 2.299, 21.98], [0.987, 0.547, 23.743], [7.609, 7.548, 22.271], [3.903, 10.156, 15.568], [3.795, 7.545, 23.795], [10.194, 9.297, 23.38], [6.067, 2.24, 19.674], [8.722, 9.3, 21.993], [3.468, 5.796, 21.979], [7.797, 1.635, 16.287], [0.95, 2.296, 21.787], [8.286, 4.58, 14.811], [7.271, 0.591, 20.188], [0.942, 5.8, 21.791], [3.474, 2.294, 21.986], [6.236, 4.052, 23.743], [0.75, 2.146, 19.71], [3.796, 0.544, 23.799], [3.333, 7.426, 18.41], [9.409, 3.199, 16.79], [3.883, 2.512, 14.151], [2.133, 4.072, 20.113], [7.61, 0.549, 22.276], [4.816, 7.691, 19.738], [8.721, 5.799, 21.99], [6.235, 7.542, 23.739], [0.635, 9.244, 19.536], [7.607, 4.049, 22.271], [3.415, 0.687, 18.533], [4.942, 2.296, 23.375], [2.226, 9.493, 17.915], [6.196, 2.302, 21.792], [7.359, 4.055, 20.134], [0.986, 7.548, 23.752], [6.196, 9.292, 21.786], [2.358, 4.045, 22.27], [2.359, 0.545, 22.272], [10.052, 10.452, 14.588], [10.162, 3.888, 15.063], [9.331, 0.142, 16.382], [9.978, 7.59, 20.065], [7.421, 2.426, 18.11], [7.45, 9.121, 18.191], [2.342, 5.925, 13.802], [0.321, 5.682, 15.594], [5.88, 8.204, 15.738], [1.594, 10.081, 11.65], [0.723, 8.622, 15.19], [4.091, 4.434, 15.858], [0.223, 1.445, 11.038], [9.37, 7.814, 8.976], [6.923, 6.652, 14.065], [5.765, 4.39, 13.783], [3.058, 7.578, 16.245], [2.22, 9.387, 16.014], [6.934, 10.304, 12.668], [10.397, 7.306, 16.263], [7.302, 7.508, 20.18], [4.014, 6.489, 14.831], [3.027, 0.888, 13.347]]}, "run_times": ["melt and quench of 2 cells with the learned potential PET-MAD, 64 runs (167 atoms): 2,151 to 11,276 s each on 4 vCPUs (AMD EPYC, Intel Xeon).", "r²SCAN relaxation, 127 runs (167 atoms): 520 to 3,984 s each on 16 vCPUs (AMD EPYC, Intel Xeon).", "HSE06 single point, 4 runs (167 atoms): 663 to 1,108 s each on 16 vCPUs (AMD EPYC, Intel Xeon)."]}